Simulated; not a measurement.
{"formula": "Ba14SrIr", "space_group": "Imm2", "property": "magnetic ground state among collinear orders", "method": {"name": "r²SCAN", "program": "dft", "known_error": "On metals with no moment on V to Ni or in an f shell in our tests, it told rightly whether a magnet has a net moment or is an antiferromagnet in 4 of 7, gave moments to 7 of 18 that have no magnetic order, and made weak magnets' moments several times too large. Its competing phases and elements may have used any of our builds. Put on one zero, their energies agreed within 0.13 meV per atom in nine of ten, but about one magnetic run in fifty ended in another state."}, "notes": ["The moments are spins alone, and a site's is that within a sphere whose radius is about 0.4 of its atom's shortest bond.", "A label such as Ba1 counts that element's sites, in the structure's order.", "The values with spin–orbit coupling rest on a further run, with no atom moved and the spins started along c. All the others leave it out.", "The polarisation is averaged over about 0.1 eV."], "caution": "Some of these results are doubtful; see the notes after them.", "structure": {"cell": {"a": 11.232, "b": 23.684, "c": 14.553}, "sites": [["Ba", "2a", 0, 0, 0], ["Ba", "2a", 0, 0, 0.4704], ["Ba", "2b", 0, 0.5, 0.0014], ["Ba", "2b", 0, 0.5, 0.48], ["Ba", "4c", 0.207, 0, 0.7348], ["Ba", "4c", 0.2899, 0, 0.2368], ["Ba", "4d", 0, 0.1156, 0.2361], ["Ba", "4d", 0, 0.148, 0.8012], ["Ba", "4d", 0, 0.3521, 0.7926], ["Ba", "4d", 0, 0.39, 0.2466], ["Ba", "8e", 0.1732, 0.1596, 0.5393], ["Ba", "8e", 0.1763, 0.3375, 0.5372], ["Ba", "8e", 0.233, 0.2512, 0.2735], ["Sr", "4d", 0, 0.2538, 0.0347], ["Ir", "4d", 0, 0.2488, 0.6664]], "relaxed_in": "r²SCAN", "starting_structure": "a calculated one from the Alexandria database"}, "values": {"magnetic_order": "ferrimagnetic", "kind_of_order_is_decided_in_this_method": true, "net_moment_μB_per_formula_unit": 0.12, "magnetisation_T": 0.001, "site_moments_μB": {"Ba1": -0.04, "Ba3": -0.03, "Ba2": -0.23, "Ba4": 0.04, "Ba7": -0.09, "Ba10": 0.18, "Ba5": 0.13, "Ba6": -0.07, "Ba13": 0.04, "Sr": 0.04}, "spin_polarisation_at_fermi_level_percent": 6, "with_spin_orbit": {"sizes_of_spin_moments_μB": {"Ba": {"from": 0.01, "to": 0.22}}, "net_spin_moment_μB_per_formula_unit": 0.2}, "without_it_on_the_same_k_points": {"sizes_of_spin_moments_μB": {"Ba": {"from": 0.01, "to": 0.22}}, "net_spin_moment_μB_per_formula_unit": 0.18}, "list_of_orders": [{"order": "the ground state's order (spins opposed in none of the Ba–Ba pairs at 4.24 Å and all at 4.50 Å)", "energy_meV_per_magnetic_atom": -23}, {"order": "parallel spins (no moment on Ba)", "energy_meV_per_magnetic_atom": 0}, {"order": "another order", "energy_meV_per_magnetic_atom": 2.4}, {"order": "parallel spins (0.1 μB on Ba)", "energy_meV_per_magnetic_atom": 14.8}]}, "ground_state": {"method": "r²SCAN", "program": "dft", "energy_above_hull_meV_per_atom": 88}, "notes_on_the_results": {"notes": ["By their coarse meshes of k-points, the list's energies can be several meV off.", "The crystal's relaxation began in space group Amm2 with 16 atoms in the primitive cell, and didn't keep that symmetry.", "Spins are parallel out to 4.20 Å, and opposed in all of the Ba2–Ba5 pairs at 4.50 Å and in none of the Ba5–Ba5 pairs at 4.65 Å. Only some starts reach its moments, and DFT often gives such a metal moments that the real one lacks, so this one's may not be real.", "This is the lowest state found from 11 collinear starts. The list's distances and energies, per magnetic atom, are from rougher runs with fewer k-points, on the structure to which parallel spins first relaxed. With the two compared states relaxed and with the full k-points, this state lies 77 meV per magnetic atom below parallel spins. The list leaves out further states, from +25 up. The atoms that count as magnetic here are 18% of the Ba.", "This order ends lower than in the list, after a relaxation that shifts atoms by up to 0.10 Å."]}}